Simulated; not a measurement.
{"step": "MoH2Cp2* → MoH2(cyclo[CCHCHCHCH])(Cp)* + H*", "covered_by": "Cl*, 10 in the cell, or 6.1 a nm²", "abbreviations": {"Cp": "cyclopentadienyl, C5H5"}, "face": "tetragonal MoSi₂(112)", "about": "Part of a network of reactions for the thermal atomic layer deposition of MoSi2 on itself. The slab was cut from the crystal at rev-vdW-DF2's lattice (a = 3.215, c = 7.867 Å), and is 8.3 Å thick, with its lowest 57% of atoms held and Si outermost. In rev-vdW-DF2 it had the lowest surface energy of 19 endings of 9 low-index faces that aren't polar, each in its smallest cell, at chemical potentials midway between those of the film's equilibria with its two neighbouring solids. In rev-vdW-DF2's tests of this slab with Cl, CO and an adatom, a finer k-mesh than the energies' moved an energy of adsorption by up to 0.02 eV (1.8%), a wider cell (where the site was the same) by 0.03 eV (2.3%), and more held layers by 0.09 eV (7.4%), where the percentages are of those energies' mean size. Its outer atoms shift off their symmetric places, in patterns that lie within 0.02 eV a cell of one another. The film is taken to be this form of the crystal, though it may grow in another, or be amorphous.", "method": "Plane-wave PAW DFT in our DFT code. rev-vdW-DF2 made the structures and vibrations, from starts that learned potentials proposed, and r²SCAN+rVV10, optB88-vdW and RPBE are single points on those structures. optB88-vdW is close kin to rev-vdW-DF2, so their agreement shows little. RPBE has no dispersion, so it binds large fragments too weakly, to the slab and to each other. A star marks what is adsorbed. Energies are electronic, with no zero-point energy unless they say so. PET-MAD ran with D3 dispersion. The slab is Mo32Si80, with its lowest 64 atoms held, in a cell of 1.65 nm² by 27.5 Å, with a dipole correction. Its k-mesh is 2×2 shifted for structures and 2×2 shifted for energies, which are extrapolated from a Gaussian smearing of 0.2 eV. Each energy had a search for lower electronic states. rev-vdW-DF2's also tested for a magnet, and the other methods have spin only where it found one. In a bond or a structure the slab's atoms are marked (s) and the layer's (l), and z is from the slab's highest atom under the layer alone. Atoms count as bonded within 1.22 times the sum of their covalent radii plus 0.1 Å, and hollows of different stacking aren't told apart. Wavenumbers are with the slab held still, so by the reduced mass the stretch of a bond to one of its atoms is too low, by up to about half where that atom is much the lighter. The layer is held still too, so the stretch of a heavy atom's bond to one of its light atoms can be several times too low. The layer's copies are spectators, and whatever the equation names is added to them. Every structure has that same count, which stay whole on the slab but are arranged anew, and its energy is taken against the layer alone, as its own search arranged it, which needn't be the lowest way. What is added can squeeze the spectators into the rest of a small cell, which can cost more than on a wide face at this coverage. Only a metal atom that is added, bare or in a complex, may bond to spectators, and not if one of its ligands is their like. Any other bond to one counts as another species, and so as another step. Whether such a layer would form, or last at a process's temperature, isn't tested here. Each reactant and product is at its lowest found, in a cell of its own with the whole layer. But MoH2Cp2* was sought by landing the free molecule, so a lower form may lie behind a barrier. A path may pass through such a form, and the values still count from the given one.", "the_layer_alone_in_rev-vdW-DF2": {"copies_by_their_bonds": {"Cl to 1 Si": 8, "Cl to 1 Mo and 1 Si": 2}, "it_rebuilds_the_face": "It moves atoms of the slab by up to about 1.4 Å."}, "search": "The learned potential PET-MAD began 18 scans and 40 guesses with the bonds half made, tried tops in 112 further arrangements of the spectators, and refined the lowest. DFT tried 1 of its lowest paths, and a lower one may exist. Moves between sites, of the spectators too, are taken to be faster than the step.", "known_errors": ["Against 15 barriers of small molecules on Ru, Rh, Ir and NiAl, derived from measurements (three are those of functionals that match molecular beams, one of them RPBE), the mean absolute error was 0.41 eV (46% of the mean size) in rev-vdW-DF2, 0.50 (55%) in r²SCAN+rVV10, 0.35 (39%) in optB88-vdW and 0.16 (18%) in RPBE. On average rev-vdW-DF2 put the 7 from the gas 0.56 eV (77%) too low, the 5 splittings on the surface 0.29 eV (31%) too low and the 3 recombinations 0.28 eV (22%) too high. In rev-vdW-DF2, 29 differences between them of over 0.2 eV (0.87 on average) were 58% off, and 86% had the right sign. So rev-vdW-DF2 missed our pass mark (0.2 eV and 25%, with differences under 50% off and 85% right in sign). RPBE met it. Trends between faces are barely tested. No measured case had a halogen, a precursor or a large ligand, or was on Mo or a silicide.", "In all 26 whole reactions that were checked against tabulated enthalpies (of metal halides, carbonyls and RuO₄), all four methods put the way from the gaseous precursor to the film too far uphill, by a mean 1.6 to 1.9 eV a molecule (47% to 57% of the mean size). Their spread doesn't show this error, and how it's shared among the steps is unknown.", "That check is of clean faces. Among spectators only two values were checked, water's binding among O on Ru and CO's barrier to burning among O on Rh (with 0.44 of a layer, against the measured 0.5), and the mean absolute error was 0.18 eV (20% of the mean size) in rev-vdW-DF2, 0.33 (37%) in r²SCAN+rVV10, 0.18 (21%) in optB88-vdW and 0.27 (30%) in RPBE. These are too few for a pass.", "A lower arrangement may exist. A fragment that is no step's reactant has seldom had such a start.", "Of 161 random states and tops on covered faces, a search twice as long from another seed found one lower by over 0.1 eV for 29 (18%), by 1.12 eV at most, and only a higher one for 25. It found one for 1 of the 2 that had none.", "In 14 random cases with no spin in the narrower cells, VASP's r²SCAN+rVV10 gave the saddles' heights over their two ends within 0.008 eV of this program's on average (1.0% of their mean size), and 0.04 eV at worst."], "outcome": "The top is a saddle that was converged on DFT's forces, with a negative curvature along its mode. DFT relaxations from its two sides gave the structures before and after it. Those could stop at 0.05 eV/Å, so either may be a shelf and no true minimum.", "top_above_the_reactants_eV": {"covered": {"rev-vdW-DF2": 1.85, "r²SCAN+rVV10": 1.9, "optB88-vdW": 1.95, "RPBE": 4.05, "range": "2.20 eV, 90% of their mean size (0.10 eV without RPBE)"}, "clean": {"rev-vdW-DF2": 1.29, "r²SCAN+rVV10": 1.29, "optB88-vdW": 1.3, "RPBE": 1.61}}, "top_above_the_free_molecule_eV": {"covered": {"rev-vdW-DF2": 0.94, "r²SCAN+rVV10": 0.88, "optB88-vdW": 0.85, "RPBE": 3.91, "range": "3.06 eV, 186% of their mean size (0.09 eV without RPBE)", "signs": "agree"}, "clean": {"rev-vdW-DF2": -0.05, "r²SCAN+rVV10": -0.16, "optB88-vdW": -0.1, "RPBE": 1.51}}, "rise_of_the_top_from_the_clean_face_eV": {"rev-vdW-DF2": 0.99, "r²SCAN+rVV10": 1.04, "optB88-vdW": 0.95, "RPBE": 2.41, "range": "1.46 eV, 108% of their mean size (0.09 eV without RPBE)", "signs": "agree"}, "entrance": "PET-MAD pressed the molecule through the layer onto the slab and lifted it off in several ways, and DFT relaxed only the highest point of the lowest one or two, with the height of its centre held and springs that keep its bonds from stretching far, which can raise it. A point whose layer then moved by over 0.8 Å is passed over, so the easiest way in may be lower. It lay 2.7 Å from the slab, and at 0.05 eV against the free molecule in rev-vdW-DF2. So no clear barrier over the gas was seen, but the potential may hide one further in. In rev-vdW-DF2 it takes 0.6 eV/Å to hold it there, so it's on a steep slope, and the top lies elsewhere. The layer moved by up to 0.5 Å in that relaxation, so a point further in may lie higher.", "rates": {"about": "By transition-state theory, at kT/h over the highest in free energy of the top and the two sides, with no tunnelling, diffusion or count of equivalent paths. Where two fragments meet, a constant is per site, and is to be multiplied by both coverages. The adsorbate's atoms vibrate harmonically on a rigid slab, with imaginary modes and those under 50 cm⁻¹ raised to that, which understates the entropy of what is loosely bound. They leave out the layer's own vibrations and the entropy of its arrangements. The products apart have no energy here, so no rise to them is counted.", "°C": [200, 300, 400], "forward": {"rev-vdW-DF2_zero_point_change_to_the_top_eV": -0.23, "rev-vdW-DF2_prefactor_over_the_top_at_300_°C_per_s": "6.2e+11", "log10_rate_constant_per_s": {"rev-vdW-DF2": [-5.5, -2.4, -0.2], "r²SCAN+rVV10": [-6.1, -2.9, -0.7], "optB88-vdW": [-6.5, -3.3, -1.0], "RPBE": [-29.0, -21.8, -16.8], "range": [23.5, 19.4, 16.6], "range_without_RPBE": [1.0, 0.9, 0.8]}}, "from_the_gas": {"about": "Of an ideal gas that is trapped at every collision, and then either leaves or takes this step, on 15 sites a nm². It assumes a free way to where the path begins, which may be a ready hole in the layer, so the real chance may be orders of magnitude lower.", "collisions_per_site_and_s_at_10_Pa": [5300.0, 4900.0, 4500.0], "log10_chance_per_collision_if_the_way_in_is_free": {"rev-vdW-DF2": [-13.9, -12.3, -11.1], "r²SCAN+rVV10": [-13.3, -11.8, -10.6], "optB88-vdW": [-12.9, -11.5, -10.4], "RPBE": [-45.6, -38.4, -33.4], "range": [32.7, 26.9, 23.0], "range_without_RPBE": [1.0, 0.8, 0.7]}}}, "in_rev-vdW-DF2": {"apart": {"MoH2Cp2*": "it lies clear of the slab"}, "along_the_path": {"before": {"eV_against_the_top_on_the_structures_mesh": -0.44, "parting_C6–H7_Å": 1.12, "bonded": "Mo to 1 Mo and 2 Si; C to 1 Mo; H to 1 Mo; H to 1 Si (×2)"}, "top": {"eV_against_the_top_on_the_structures_mesh": 0.0, "parting_C6–H7_Å": 1.64, "bonded": "Mo to 1 Mo and 2 Si; C to 1 Mo; H to 1 Mo and 1 Si; H to 1 Si (×2)"}, "after": {"eV_against_the_top_on_the_structures_mesh": -0.07, "parting_C6–H7_Å": 2.06, "bonded": "Mo to 1 Mo and 2 Si; C to 1 Mo; H to 1 Mo and 1 Si; H to 1 Si (×2)"}}, "at_the_top": {"bonds_to_the_slab_Å": {"Mo1–Si(s)": [2.44, 2.47], "Mo1–Mo(s)": [3.06], "C6–Mo(s)": [2.33], "H7–Mo(s)": [1.78], "H7–Si(s)": [1.9], "H22–Si(s)": [1.8], "H23–Si(s)": [1.7]}, "own_bonds_Å": {"Mo1–C4": 2.48, "C2–C4": 1.43, "Mo1–C6": 2.25, "C4–C6": 1.46, "C6–C8": 1.46, "C2–C10": 1.4, "C8–C10": 1.4, "Mo1–C12": 2.35, "Mo1–C14": 2.33, "C12–C14": 1.43, "Mo1–C16": 2.35, "C14–C16": 1.43, "Mo1–C18": 2.31, "C16–C18": 1.42, "Mo1–C20": 2.33, "C12–C20": 1.42, "C18–C20": 1.44, "Mo1–H22": 1.77, "Mo1–H23": 1.85}, "bader_charge_e": -0.62, "bader_charges_e": {"Mo1": 1.01, "C2": -0.04, "C4": -0.15, "C6": -0.44, "C8": -0.05, "C10": -0.03, "C12": -0.1, "C14": -0.12, "C16": -0.11, "C18": -0.13, "C20": -0.12}, "work_function_eV": {"the_layer_alone": 5.62, "with_it": 4.89}, "wavenumbers_cm-1": "675i 66 70 93 109 121 128 138 175 186 205 246 334 348 357 363 542 553 564 588 594 678 695 709 750 794 804 808 812 818 822 829 859 881 902 913 920 988 994 1012 1035 1046 1051 1054 1066 1107 1111 1131 1245 1261 1275 1351 1354 1389 1397 1403 1423 1424 1555 1685 3086 3100 3116 3126 3134 3142 3153 3159 3169", "to_the_nearest_spectators_Å": ["H22–Cl(l) 2.63", "H15–Cl(l) 2.67", "H19–Cl(l) 2.71"], "structure_Å": "Mo1 0.00 0.00 0.85; C2 1.23 2.73 2.51; H3 1.94 2.78 3.33; C4 1.42 1.98 1.31; H5 2.39 1.57 1.05; C6 0.28 2.20 0.43; H7 0.13 3.10 -0.93; C8 -0.58 3.10 1.19; H9 -1.56 3.46 0.86; C10 -0.01 3.39 2.43; H11 -0.45 4.02 3.20; C12 0.28 -0.30 3.16; H13 0.83 0.42 3.75; C14 0.84 -1.43 2.49; H15 1.88 -1.73 2.52; C16 -0.22 -2.13 1.83; H17 -0.14 -3.05 1.26; C18 -1.42 -1.39 2.03; H19 -2.41 -1.68 1.68; C20 -1.11 -0.26 2.88; H21 -1.82 0.48 3.23; H22 1.69 -0.22 0.39; H23 -1.68 0.78 0.77; Mo(s) 0.10 1.54 -1.79; Si(s) 1.10 -0.97 -1.14; Si(s) -1.86 0.00 -0.73; Si(s) -0.66 3.95 -2.43; Cl(l) 4.20 -1.00 0.31; Cl(l) 2.33 -4.10 1.36; Cl(l) -4.63 -3.20 1.42"}}, "notes": ["MoH2Cp2* is bound differently on the clean face (Mo to 1 Si; H to 1 Si), so the two faces' values are of unlike states.", "The two faces' tops are bound in unlike ways, so their difference includes a change of path."], "doubts": ["Some of these results are doubtful; see the notes after them."], "notes_on_the_results": {"doubts": ["MoH2Cp2*, with the layer, moves an atom of the slab by about 1.35 Å, so it doesn't simply lie on the face as that was cut.", "MoH2Cp2* has no bond to the surface, but a Bader charge of +0.47 e in rev-vdW-DF2. The energy of such a transfer of charge depends on the cell's area, and these functionals tend to overstate it.", "In rev-vdW-DF2 1 of 4 starts of MoH2Cp2* on the clean face didn't stay as they were. The lowest of those became MoHCp2* + H*, 0.60 eV below the given state, which may be short-lived.", "The top, with the layer, moves an atom of the slab by about 1.35 Å, so it doesn't simply lie on the face as that was cut.", "The clean face's top moves an atom of the slab by 0.78 Å, so it doesn't simply lie on the face as that was cut."]}, "run_times": ["a search for a fragment's layers with the learned potential PET-MAD (136 atoms): 4,446 s on 16 vCPUs (AMD EPYC).", "anneals by molecular dynamics, and relaxations with a learned potential, and not DFT (122 atoms): 77 s on one shared H100.", "relaxations with a learned potential, and not DFT (122 atoms): 1 s on one shared H100.", "rev-vdW-DF2 relaxation of a slab in our DFT code, 5 runs (122 atoms): 123 to 159 s each on 16 vCPUs (AMD EPYC).", "rev-vdW-DF2 single point on a slab in our DFT code, with a search for lower electronic states, 4 runs (122 to 145 atoms): 42 to 466 s each on 16 vCPUs (AMD EPYC).", "a search for a fragment's poses with the learned potential PET-MAD (135 atoms): 1,533 s on 16 vCPUs (AMD EPYC).", "a search for a step's saddles with the learned potential PET-MAD, 2 runs (135 to 145 atoms): 2,318 to 4,061 s each on 16 vCPUs (AMD EPYC, Intel Xeon).", "a search for a fragment's poses among spectators with the learned potential PET-MAD (145 atoms): 2,594 s on 16 vCPUs (AMD EPYC).", "rev-vdW-DF2 search for a saddle and its ends in our DFT code, with the learned potential PET-MAD choosing the steps (145 atoms): 862 s on 16 vCPUs (AMD EPYC).", "r²SCAN+rVV10 single point on a slab in our DFT code, with a search for lower electronic states, 2 runs (122 to 145 atoms): 146 to 238 s each on 16 vCPUs (AMD EPYC, Intel Xeon).", "optB88-vdW single point on a slab in our DFT code, with a search for lower electronic states, 2 runs (122 to 145 atoms): 67 to 96 s each on 16 vCPUs (AMD EPYC, Intel Xeon).", "RPBE single point on a slab in our DFT code, with a search for lower electronic states, 2 runs (122 to 145 atoms): 41 to 56 s each on 16 vCPUs (AMD EPYC, Intel Xeon).", "rev-vdW-DF2 force constants of an adsorbate by finite differences in our DFT code, 4 runs (145 atoms): 1,007 to 3,097 s each on 16 vCPUs (Intel Xeon)."]}